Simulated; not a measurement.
{"formula": "ZrIrZn", "space_group": "Cmcm", "property": "Bader charges", "method": {"name": "r²SCAN, with Bader's analysis of the density", "program": "our DFT code", "known_error": "In our tests on over 100 crystals, our DFT code's and VASP's mean charges of an element differed by 0.01 e in the median, and by about 0.3 e at most, in perchlorates, where our DFT code's match a calculation with all the electrons."}, "notes": ["A Bader charge is not an oxidation state: in a salt it's usually smaller, and in an alloy it also counts how the atoms share the space.", "Our own script averages the atoms' charges, and gives any maximum of the density on a bond between two like atoms of a non-metal or metalloid to those atoms.", "Electrons between the atoms, as in an electride, count as an atom's unless the density has a maximum there.", "The values leave out spin–orbit coupling."], "values": {"mean_charges_e": {"Zr": 1.73, "Ir": -1.84, "Zn": 0.11}, "mean_basin_volumes_Å3": {"Zr": 13.5, "Ir": 24.1, "Zn": 13.5}}, "structure": {"cell": {"a": 4.204, "b": 9.321, "c": 5.219}, "sites": [["Zr", "4c", 0, 0.2857, 0.25], ["Ir", "4c", 0, 0.6003, 0.25], ["Zn", "4a", 0, 0, 0]], "relaxed_in": "r²SCAN", "starting_structure": "a calculated one from the Alexandria database"}, "ground_state": {"method": "r²SCAN", "program": "our DFT code", "energy_above_hull_meV_per_atom": 0, "magnetic_order": "none"}, "run_times": {"this_property": ["Our DFT code, r²SCAN single point with Bader charges (6 atoms, 960 k-points): 30 s on 4 vCPUs (AMD EPYC)."]}}